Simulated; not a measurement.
{"formula": "K3Ca4F12", "space_group": "Im-3", "property": "electric field gradients and quadrupole couplings", "method": {"name": "r²SCAN", "program": "dft", "known_error": "In our tests on 74 crystals, none a known magnet or with a U, 83 quadrupole couplings lay typically 10% from the measured ones, but small ones can be far off, and in four salts with nearly degenerate d orbitals Fe's Mössbauer splittings were mostly 1.6 to 3 times too large."}, "notes": ["The gradients are for atoms at rest. Vzz is the tensor's principal value of largest size. A coupling is the size of eQVzz/h, for the isotope's tabulated quadrupole moment Q (Stone, IAEA, INDC(NDS)-0833, 2021).", "The gradients are those of the magnetic state, whose order, uneven filling of the orbitals or slight distortion can give a site a gradient or an asymmetry that the structure's symmetry forbids. Where it makes a site's atoms differ, the largest is given. An NQR line leaves out the hyperfine field of that order, which would split it.", "The remaining notes are on the crystal's structure and ground state.", "r²SCAN can give a metal moments that are too large, or that the real one lacks, and can choose the wrong order."], "caution": "Some of these results are doubtful; see the notes after them.", "values": {"sites": {"K": {"Vzz_1e21_V_per_m2": -2.17, "asymmetry": 0.85, "Vzz_axis": "along ⟨100⟩", "isotope": "39K", "quadrupole_coupling_size_MHz": 3.17, "highest_NQR_line_MHz": 1.77}, "Ca": {"Vzz_1e21_V_per_m2": 2.12, "asymmetry": 0.0, "isotope": "43Ca", "quadrupole_coupling_size_MHz": 2.09, "highest_NQR_line_MHz": 0.448}, "F": {"Vzz_1e21_V_per_m2": -0.99, "asymmetry": 0.28}}}, "structure": {"cell": {"a": 8.791}, "sites": [["K", "6b", 0, 0.5, 0.5], ["Ca", "8c", 0.25, 0.25, 0.25], ["F", "24g", 0, 0.2281, 0.294]], "relaxed_in": "r²SCAN", "starting_structure": "a calculated one from the Alexandria database"}, "ground_state": {"method": "r²SCAN", "program": "dft", "energy_above_hull_meV_per_atom": 84, "magnetic_order": "ferromagnetic", "kind_of_order_is_decided_in_this_method": false}, "notes_on_the_results": {"notes": ["At Ca and F, a coarser mesh of k-points may change the gradient by up to a quarter, or by 0.04 × 10²¹ V/m² where it is small.", "Where the asymmetry is near 1, Vzz's sign and axis say little.", "The remaining notes are on the crystal's structure and ground state.", "The magnetic order is undecided, since the lowest states are too close to rank with confidence.", "The crystal's carriers and moments are those of holes in its anions' p bands. A functional without exact exchange spreads such holes too far, and so can a hybrid on the same symmetric structure. A real crystal would probably trap them, on single anions or in bonds between two, and not be a magnetic metal."]}, "run_times": {"this_property": ["r²SCAN single point with electric field gradients, 2 runs (19 atoms, spin-polarised): 12 s (256 k-points) and 34 s (500 k-points) on 16 vCPUs."]}}